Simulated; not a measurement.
{"formula": "AuSeBr", "space_group": "Pnma", "property": "refractive index and optical absorption", "method": {"name": "r²SCAN+rVV10 by independent particles, moved to HSE06's gap, without excitons, local fields, phonons or spin–orbit coupling", "program": "dft", "known_error": "In our tests on 54 crystals with direct gaps over 1.2 eV, it missed the refractive index measured below the gap by 3% on average, while Abbe numbers were about a quarter too high, and absorption near the edge was often only half the measured."}, "notes": ["Local fields would lower the index and the absorption most for light polarised perpendicular to its chains. If p, d or f levels of Au form a band edge, spin–orbit coupling mixes them, which can brighten a weak or forbidden transition, though not one that parity forbids, and can shrink the spread between polarisations.", "The onsets share the error of HSE06's gap. In our tests on 150 semiconductors to which it gave 1 to 4 eV, HSE06 missed the measured gap by 0.3 eV on average, and was up to about 1 eV too narrow in ionic ones.", "Coordinates of k are in the reciprocal axes of the conventional cell."], "caution": "The crystal's structure or ground state is in some doubt; see the notes after the results.", "values": {"refractive_index_at_long_wavelengths": 3.18, "electronic_permittivity": 10.1, "refractive_index_at_589_nm": 4.6, "refractive_index_at_589_nm_by_polarisation": {"along a": 4.59, "along b": 4.81, "along c": 4.42}, "birefringence_at_long_wavelengths": 0.295, "birefringence_at_589_nm": 0.391, "abbe_number": null, "onset_of_direct_absorption_at_1_per_μm_eV": 1.66, "onset_above_band_gap_eV": 0.54, "onset_of_direct_absorption_at_10_per_μm_eV": 1.86, "direct_absorption_at_589_nm_per_μm": 20, "efficiency_of_an_ideal_solar_cell_0.5_μm_thick_by_direct_absorption_percent": 17.6}, "structure": {"cell": {"a": 6.8, "b": 12.202, "c": 7.477}, "sites": [["Au", "4c", 0.0855, 0.25, 0.1415], ["Au", "4c", 0.3328, 0.25, 0.7496], ["Se", "8d", 0.0825, 0.1236, 0.8842], ["Br", "8d", 0.0859, 0.1034, 0.3726]], "relaxed_in": "r²SCAN+rVV10", "starting_structure": "a measured one from the Crystallography Open Database"}, "ground_state": {"method": "r²SCAN+rVV10", "program": "dft", "energy_above_hull_meV_per_atom": 0, "magnetic_order": "none"}, "notes_on_the_results": {"notes": ["Every transition is moved up by 0.43 eV, which makes the least direct gap 1.59 eV, as in HSE06. The band gap in HSE06 is 1.11 eV, and without phonons nothing is absorbed between the two.", "The transition across r²SCAN+rVV10's least direct gap, at a point near k = (0, 0, 0.44), is weak: its Kane energy 2|p|²/m is 0.02 eV, as a mean over polarisations (0.07 along a, 0.00 along b and 0.00 along c). The first transition at that point whose mean Kane energy is 1 eV or more lies 0.67 eV higher.", "Some polarisation reaches 1 per μm at 1.62 eV, and at 1.79 eV all of them do, a spread of 0.17 eV. By axis, it is first reached at 1.72 eV along a, 1.79 eV along b and 1.62 eV along c.", "Up to 9 eV, the mean ε₂, smoothed by 0.1 eV, has peaks of 16 at 2.7 eV and 6.5 at 6.4 eV.", "Light of 589 nm lies above the direct gap, so the index there is the real part of a complex one, which we haven't tested and which can change fast with the wavelength. The mean index doesn't rise from 656 nm to 486, where it is 4.36 and 3.79, so it has no Abbe number.", "Sunlight (AM1.5G) offers 43.9 mA/cm² above the band gap of 1.11 eV, of which a film 500 nm thick on a mirror, with no reflection at its front, absorbs 23.7 by direct transitions. With only the radiative loss of a perfect absorber with that gap, a film's efficiency would be 17.6%. With so indirect a gap a real film also absorbs with a phonon's help, as silicon does, and could be far more efficient.", "The remaining notes are on the crystal's structure and ground state.", "In our tests on compounds of Rh, Ir, Pd, Pt or Au with oxygen or a halogen, so narrow a gap in r²SCAN+rVV10 was typically 45 to 65% narrower than HSE06's, which may itself be too wide."]}, "run_times": {"this_property": ["HSE06 single point with band energies (24 atoms, 24 k-points, bands at 7 k-points): 49 s on 32 vCPUs (AMD EPYC).", "r²SCAN+rVV10 single point with independent-particle optics (24 atoms, 75 k-points, 280 bands, k·p interpolation between the k-points): 46 s on 16 vCPUs (AMD EPYC).", "r²SCAN+rVV10 single point with independent-particle optics (24 atoms, 75 k-points, 1 k-point for the optics, 36 empty bands): 34 s on 16 vCPUs (AMD EPYC).", "Together these used 47 vCPU-minutes."]}}